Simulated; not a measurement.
{"subject": "Diffusion of one Nb adatom on Rh(100)", "series": ["Adatoms on Rh(100), in which the adatom changes", "Nb adatoms on metals' fcc (100) faces, in which the substrate's metal changes"], "substrate": "The cell has Rh₈₀ and one adatom, in 10.71 × 10.71 Å at 90°, and is 23.1 Å high. It was cut from the fcc crystal (a = 3.788 Å in r²SCAN+rVV10), with close-packed rows along x, and its lowest 32 atoms are held. The clean slab was relaxed in each semilocal method, also from one random shake, which found nothing lower by over 0.02 eV. No other reconstruction was tried, whatever the real face does.", "method": {"r²SCAN+rVV10": "Plane-wave PAW in the DFT code, with a cutoff of 450 eV (the middle of a smooth one), 3 × 3 k-points centred on Γ, Gaussian smearing of 0.15 eV extrapolated to zero, and a dipole correction. Sites and saddles were run without spin, unless a test of each found a lower magnetic state. Each site and saddle is converged to 0.03 eV/Å on DFT's own forces, and each saddle's DFT curvature along its path is negative or nearly zero, unless a doubt says otherwise. Forces had an SCF tolerance of 1e-6 eV an atom, which is looser than the default. Each energy had the default, and the program's search for lower electronic states.", "PBEsol": "Converged in the same way at its own lattice constant (-0.2%), with a cutoff of 420 eV. Its points began at r²SCAN+rVV10's, and it had no search of its own for other sites or paths.", "RPBE": "Converged in the same way at its own lattice constant (+1.7%), with a cutoff of 420 eV. Its points began at r²SCAN+rVV10's, and it had no search of its own for other sites or paths.", "search": "The learned potential PET-MAD-S v1.6.0, corrected to this case's 19 r²SCAN+rVV10 points, proposed the structures. From 5 unlike places it found 1 site and traced 1 path between sites, and 2 exchanges with one surface atom, of which DFT followed the lowest if it came within about 0.6 eV of the hops. Every energy here is DFT's, but which sites a saddle joins, and the stability of each point in other directions, rest on that corrected potential.", "left_out": "The energies have no zero-point or thermal part, and no spin–orbit coupling. The cell is neutral, and the surface has no defects but those named."}, "known_errors": ["Against 87 measured barriers on flat faces, mostly of metals, r²SCAN+rVV10's median error is 26% (0.08 eV), more often too high than too low, which misses our mark of 20%. Between cases that share an adatom or a substrate and differ by over 0.1 eV, it has the right order in 169 of 186 pairs, with a mean error of 47% of the mean difference. The measurements have errors too, and those of different laboratories sometimes differ severalfold. On the 67 that all three have, the median errors are 25% in r²SCAN+rVV10, 26% in PBEsol and 19% in RPBE.", "Against 26 measured adsorption energies of metal atoms, nearly all on metals, r²SCAN+rVV10's median error is 26% (0.53 eV; always guessing the measured median gives 15%), and it binds too strongly in 21. That misses our mark of 10%.", "A harder search from other starts, begun on another potential, was made for 24 random cases of this sort. It changed none of 31 barriers by over 0.03 eV, and 2 more had a value in only one of the searches. Rearranged structures are only met by chance, and it met one over 0.1 eV below the usual search's lowest in 1 of those cases. In one its lowest site was 1.6 eV (20%) higher.", "In 15 random cases on flat metals, two more layers with a finer k-mesh and more vacuum changed barriers by a mean of 0.01 eV (2% of their mean size) and at most 0.03 eV, and adsorption energies by a mean of 0.04 eV (1% or less of their mean size) and at most 0.14 eV. In 1 case the larger cell gave no barrier. In one more the two cells' lowest sites were unlike structures, 2.8 eV apart.", "In 11 random cases on flat metals, a wider cell changed barriers by a mean of 0.01 eV (3% of their mean size) and at most 0.07 eV, and adsorption energies by a mean of 0.04 eV (1% of their mean size) and at most 0.11 eV. In one more the two cells' lowest sites were unlike structures, 1.1 eV apart."], "meanings": "An adsorption energy is from the clean slab and the free atom, and is negative where the atom binds. A barrier for hopping is the highest saddle on the lowest route that was found from the adatom's lowest site to a copy of it, less that site's energy. A structure counts as rearranged, and not as a site, if an atom of the slab has left its place, or if the adatom lies over 2 Å below where it would touch the slab from above (by covalent radii). In an exchange the adatom takes a surface atom's place, and that atom becomes the adatom. Its barrier also counts from the lowest site.", "doubts": ["Some of these results are doubtful; see the notes after them."], "energies_eV": {"barrier for hopping, in the easiest direction": {"r²SCAN+rVV10": 1.079, "PBEsol": 1.095, "RPBE": 1.02}, "barrier for exchange with a surface atom": {"r²SCAN+rVV10": 1.164, "PBEsol": 1.259, "RPBE": 1.026}, "adsorption energy": {"r²SCAN+rVV10": -7.562, "PBEsol": -8.316, "RPBE": -6.971}, "adsorption energy in the rearranged structure": {"r²SCAN+rVV10": -7.6}}, "agreement_between_methods": ["The barrier for hopping spans 0.075 eV among these 3 methods, or 7% of their mean size.", "The adsorption energy spans 1.345 eV among these 3 methods, or 18% of their mean size.", "Of the easiest hop and exchange, the easiest hop is lower in r²SCAN+rVV10 and PBEsol, while the two lie within 0.02 eV in RPBE.", "They agree on the sign of each energy that more than one of them gives."], "rates_per_second": {"about": "At 25, 100, 250 and 400 °C, for crossing one copy of that saddle from the site that its barrier counts from, by transition-state theory with no tunnelling or recrossing. Every method takes r²SCAN+rVV10's prefactors, which treat the adatom alone, on a held slab, as a quantum harmonic oscillator. The prefactors haven't been checked against measurements, and an error of 0.1 eV in a barrier changes a rate 49-fold at 25 °C and 5.6-fold at 400 °C.", "hopping, in the easiest direction": {"prefactor": "2.2e12, 2.2e12, 2.2e12, 2.2e12 (from vibrations of 3.7, 3.7 and 6.5 THz at the site, and 5.4 and 7.6 THz across the saddle)", "r²SCAN+rVV10": "1.3e-6, 5.9e-3, 9.0e1, 1.9e4", "PBEsol": "6.8e-7, 3.6e-3, 6.3e1, 1.4e4", "RPBE": "1.3e-5, 3.7e-2, 3.3e2, 5.2e4", "fastest_over_slowest": "19, 10, 5.3, 3.6"}, "exchange with a surface atom": {"prefactor": "2.2e12, 2.2e12, 2.2e12, 2.2e12 (assumed to be that for hopping in the easiest direction, so these rates may be tenfold off or more)", "r²SCAN+rVV10": "4.7e-8, 4.2e-4, 1.4e1, 4.3e3", "PBEsol": "1.2e-9, 2.2e-5, 1.7e0, 8.4e2", "RPBE": "1.0e-5, 3.1e-2, 2.9e2, 4.7e4", "fastest_over_slowest": "8.7e3, 1.4e3, 1.8e2, 56"}}, "routes_in_r²SCAN+rVV10": {"barrier for hopping, in the easiest direction": "Routes of this height span the whole plane. On the corrected potential one of them has 1 move, of 2.7 Å, and advances by (0.0, 2.7) Å.", "barrier for exchange with a surface atom": "On the corrected potential the Rh atom that is pushed out ends 3.7 Å from where the adatom was."}, "sites_and_saddles_in_r²SCAN+rVV10": {"lowest site": {"place": "a fourfold hollow", "nearest_neighbours_A": "4 Rh at 2.41", "height_over_the_clean_slab's_outermost_atom_A": 1.55, "most_displaced_atom_of_the_slab": "Rh, by 0.12 Å", "adatom's_Bader_charge_e": 1.14, "adatom's_Hirshfeld_moment_muB": 0.0, "change_in_the_work_function_eV": -0.76, "atoms_around_the_adatom_A": "Nb 0.00 0.00 0.00; Rh 1.37 1.37 -1.44; Rh -1.37 1.37 -1.44; Rh 1.37 -1.37 -1.44; Rh -1.37 -1.37 -1.44; Rh 0.00 0.00 -3.33"}, "saddle of the hop": {"energy_over_the_lowest_site_eV": 1.079, "place": "a bridge", "nearest_neighbours_A": "2 Rh at 2.20", "height_over_the_clean_slab's_outermost_atom_A": 1.69, "most_displaced_atom_of_the_slab": "Rh, by 0.15 Å", "adatom's_Bader_charge_e": 1.05, "adatom's_Hirshfeld_moment_muB": 0.0, "change_in_the_work_function_eV": -0.78, "adatom's_rough_share_of_the_motion_along_the_path": 0.94, "atoms_around_the_adatom_A": "Nb 0.00 0.00 0.00; Rh -1.48 0.00 -1.63; Rh 1.48 0.00 -1.63; Rh -1.33 2.67 -1.65; Rh -1.33 -2.67 -1.65; Rh 1.34 -2.67 -1.65; Rh 1.34 2.67 -1.65; Rh 0.00 -1.35 -3.48; Rh 0.00 1.35 -3.48"}, "saddle of the exchange": {"energy_over_the_lowest_site_eV": 1.164, "nearest_neighbours_A": "1 Rh at 2.29, 2 Rh at 2.35, 1 Rh at 2.72", "height_over_the_clean_slab's_outermost_atom_A": 1.28, "most_displaced_atom_of_the_slab": "Rh, by 1.42 Å, with its neighbours 1 Nb at 2.29, 2 Rh at 2.47 Å", "adatom's_Bader_charge_e": 1.2, "adatom's_Hirshfeld_moment_muB": 0.0, "change_in_the_work_function_eV": -0.46, "adatom's_rough_share_of_the_motion_along_the_path": 0.3, "atoms_around_the_adatom_A": "Nb 0.00 0.00 0.00; Rh -1.61 -1.61 -0.17; Rh 1.71 -1.04 -1.22; Rh -1.04 1.71 -1.22; Rh 1.71 1.71 -1.23; Rh 0.34 0.34 -3.05; Rh -2.32 0.36 -3.07; Rh 0.36 -2.32 -3.07; Rh -3.72 -0.94 -1.28; Rh -0.94 -3.72 -1.28"}, "end of the exchange": {"nearest_neighbours_A": "1 Rh at 2.39, 2 Rh at 2.65, 3 Rh at 2.71, 1 Rh at 2.73, 2 Rh at 2.75", "height_over_the_clean_slab's_outermost_atom_A": 0.17, "most_displaced_atom_of_the_slab": "Rh, by 2.48 Å, with its neighbours 1 Nb at 2.39, 2 Rh at 2.58, 1 Rh at 2.65 Å", "place": "in the place of the atom that it pushed out", "adatom's_Bader_charge_e": 1.43, "adatom's_Hirshfeld_moment_muB": 0.0, "change_in_the_work_function_eV": -0.34, "atoms_around_the_adatom_A": "Nb 0.00 0.00 0.00; Rh -1.27 -1.27 1.57; Rh -0.02 2.64 -0.15; Rh 2.64 -0.02 -0.15; Rh -1.34 -1.34 -1.94; Rh -1.34 1.31 -1.96; Rh 1.31 -1.34 -1.96; Rh 1.32 1.32 -1.99; Rh -0.02 -2.75 -0.13; Rh -2.75 -0.02 -0.14; Rh 2.65 2.65 -0.17; Rh -2.70 2.65 -0.17; Rh 2.65 -2.70 -0.17; Rh -2.70 -2.70 -0.14; Rh -0.02 -0.02 -3.88"}, "rearranged structure": {"energy_over_the_lowest_site_eV": -0.038, "nearest_neighbours_A": "1 Rh at 2.61, 2 Rh at 2.64, 2 Rh at 2.65, 1 Rh at 2.66, 1 Rh at 2.69, 1 Rh at 2.70", "height_over_the_clean_slab's_outermost_atom_A": 0.08, "most_displaced_atom_of_the_slab": "Rh, by 2.63 Å, with its neighbours 1 Rh at 2.53, 1 Nb at 2.61, 1 Rh at 2.63, 1 Rh at 2.65, 1 Rh at 2.66, 1 Rh at 2.69, 1 Rh at 2.70, 1 Rh at 2.72, 1 Rh at 2.75 Å", "adatom's_Bader_charge_e": 1.34, "adatom's_Hirshfeld_moment_muB": -0.02, "cell's_moment_muB": 1.75, "change_in_the_work_function_eV": -0.37, "atoms_around_the_adatom_A": "Nb 0.00 0.00 0.00; Rh 2.61 0.01 0.00; Rh 1.31 1.32 -1.87; Rh 1.30 -1.33 -1.87; Rh -1.34 1.32 -1.86; Rh -1.34 -1.33 -1.86; Rh -0.02 2.66 -0.06; Rh -0.02 -2.69 -0.06; Rh -2.69 -0.01 -0.06; Rh 2.65 2.67 -0.07; Rh 2.64 -2.71 -0.02; Rh -0.02 -0.01 -3.79; Rh -2.69 2.67 -0.07; Rh -2.69 -2.70 -0.08"}}, "clean_surface": {"work_function_eV": {"r²SCAN+rVV10": 5.21, "PBEsol": 5.24, "RPBE": 4.9}, "top_layer's_d_band_centre_from_the_Fermi_level_eV": {"r²SCAN+rVV10": {"Rh": -1.83}}}, "free_atom": {"moment_muB": {"r²SCAN+rVV10": 5.0, "PBEsol": 5.0, "RPBE": 5.0}, "has_fractional_occupations_in": ["PBEsol"]}, "notes_on_the_results": {"doubts": ["The search met a structure in which the atom has gone beneath the surface, or displaced or reacted with its atoms, and which is 0.04 eV lower in r²SCAN+rVV10. So any barriers are those of a metastable adatom, and the barrier to that structure, which wasn't calculated, may be lower.", "For the lowest site, saddle of the hop, saddle of the exchange, end of the exchange and clean slab, the program warned in r²SCAN+rVV10 that it couldn't rule out a lower magnetic state.", "For the rearranged structure, the program warned in r²SCAN+rVV10 that it couldn't confirm the electronic state as the lowest."]}, "run_times": ["r²SCAN+rVV10 relaxation of a bulk metal in the DFT code (1 atoms): 9 s on 8 vCPUs (AMD EPYC).", "r²SCAN+rVV10 relaxation of a clean slab (80 atoms): 1,579 s on 16 vCPUs (AMD EPYC).", "search for sites and paths on the learned potential PET-MAD-S v1.6.0 (81 atoms): 186 s on 8 vCPUs (Intel Xeon).", "r²SCAN+rVV10 single points that steer the search in the DFT code, 3 runs (81 atoms): 19 to 24 s each on one H100.", "search for sites and paths on the learned potential PET-MAD-S v1.6.0, corrected to the DFT points so far, 2 runs (81 atoms): 143 to 274 s each on 8 vCPUs (AMD EPYC, Intel Xeon).", "r²SCAN+rVV10 points that settle a minimum, and its search for lower states, in the DFT code, 3 runs (81 atoms): 135 to 207 s each on one H100.", "r²SCAN+rVV10 points that settle a saddle, and its search for lower states, in the DFT code, 2 runs (81 atoms): 140 to 178 s each on one H100.", "r²SCAN+rVV10 single point of a clean slab, with the search for lower states, in the DFT code (80 atoms): 1,683 s on 16 vCPUs (AMD EPYC).", "r²SCAN+rVV10 states of a free atom in the DFT code (1 atoms): 89 s on 8 vCPUs (AMD EPYC).", "r²SCAN+rVV10 single points for the adatom's vibrations in the DFT code, 2 runs (81 atoms): 23 to 25 s each on one H100.", "PBEsol relaxation of a bulk metal in the DFT code (1 atoms): 8 s on 8 vCPUs (AMD EPYC).", "PBEsol relaxation of a clean slab, 2 runs (80 atoms): 23 to 301 s each on 16 vCPUs (AMD EPYC).", "PBEsol single point of a clean slab, with the search for lower states, in the DFT code (80 atoms): 259 s on 16 vCPUs (AMD EPYC).", "PBEsol states of a free atom in the DFT code (1 atoms): 28 s on 8 vCPUs (AMD EPYC).", "PBEsol points that settle a minimum, and its search for lower states, in the DFT code (81 atoms): 31 s on one H100.", "PBEsol points that settle a saddle, and its search for lower states, in the DFT code, 2 runs (81 atoms): 35 to 46 s each on one H100.", "RPBE relaxation of a bulk metal in the DFT code (1 atoms): 8 s on 8 vCPUs (AMD EPYC).", "RPBE relaxation of a clean slab, 2 runs (80 atoms): 21 to 274 s each on 16 vCPUs (AMD EPYC).", "RPBE single point of a clean slab, with the search for lower states, in the DFT code (80 atoms): 300 s on 16 vCPUs (AMD EPYC).", "RPBE states of a free atom in the DFT code (1 atoms): 17 s on 8 vCPUs (AMD EPYC).", "RPBE points that settle a minimum, and its search for lower states, in the DFT code (81 atoms): 36 s on one H100.", "RPBE points that settle a saddle, and its search for lower states, in the DFT code, 2 runs (81 atoms): 37 to 55 s each on one H100."]}